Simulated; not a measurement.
{"formula": "TiPt8", "space_group": "I4/mmm", "property": "dilute substitutional solute", "of": {"solute": "Mn"}, "method": {"name": "r²SCAN supercell, relaxed in a fixed cell and corrected for its strain", "program": "dft", "known_error": "In pure non-magnetic metals, plain r²SCAN missed 22 measured heats of solution by 0.13 eV on average and up to 0.5, 32 changes of volume by 0.6 Å³ and up to 3.8, with transition metals' the worst, and 18 bindings with a vacancy by 0.07 eV and up to 0.2, and all three heats at saturation were 0.3 to 0.7 eV too high; no compound was checked."}, "notes": ["One atom of Mn took the place of one of Ti or Pt in a supercell of 72 atoms that repeats every 11.4 Å, and the atoms were relaxed in the fixed cell. Each of three unlike sites was calculated.", "An element's sites are numbered in the order in which the structure lists them.", "The values leave out spin–orbit coupling."], "values": {"replaces": "Ti", "heat_of_solution_from_its_element_eV": -2.19, "chemical_potential_of_the_replaced_atom_for_that_heat_from_its_element_eV": -4.39, "heat_of_solution_at_saturation_eV": -0.02, "change_of_volume_Å3_per_solute_atom": -0.1, "solute_moment_μB": 4.1}, "structure": {"cell": {"a": 8.354, "c": 3.908}, "sites": [["Ti", "2a", 0, 0, 0], ["Pt", "8h", 0.3382, 0.3382, 0], ["Pt", "8i", 0.329, 0, 0]], "relaxed_in": "r²SCAN", "starting_structure": "a measured one from the Crystallography Open Database"}, "ground_state": {"method": "r²SCAN", "program": "dft", "energy_above_hull_meV_per_atom": 0, "magnetic_order": "none"}, "notes_on_the_results": {"notes": ["Its heat of solution on Ti is −2.19 eV, counted from antiferromagnetic δ-Mn (space group Im-3m, lower in r²SCAN than its usual form), so dissolving it gives off heat. That is for the growth of the host that favours the solute most, with a chemical potential, counted from the element at 0 K, of −4.39 eV for Ti, in equilibrium with elemental Pt. The heat would be −1.39 eV on Pt1 and −1.24 eV on Pt2, in the growth that favours each. So those differences needn't be site preferences. The Mn prefers the site of Ti to that of Pt1 by 0.93 eV where the host is grown poorest in Ti, and the site of Pt1 to that of Ti by 0.30 eV where it is poorest in Pt. At saturation the heat on Ti is −0.02 eV, with chemical potentials, counted from the elements at 0 K, of −2.09 eV for Mn and −4.30 eV for Ti, in equilibrium with solid MnPt₈ (structure by analogy). That heat depends on how stable solid MnPt₈ really is, for which only a predicted structure was used. With little or no cost even then, it may dissolve far beyond the dilute limit, or form a compound that isn't listed.", "With the Mn on Ti, relaxing moves the nearest atoms: 12 Pt by 0.01 Å outwards. The Mn stays on the site, and as nearest neighbours has 12 Pt at 2.75 Å. By the cell's stress and the host's bulk modulus, each atom of Mn would hardly change the crystal's volume, by −0.1 Å³. The Mn has a moment of 4.11 μB. A real solute's may fluctuate or be screened, which this calculation can't show, and its size and heat depend on it. The cell has a net moment of 5.74 μB, along the solute's.", "On Pt1 the Mn would change the volume by −0.4 Å³, has a moment of 4.03 μB, and has 10 Pt at 2.72 Å and 2 Ti at 2.93 Å. On Pt2 it would change the volume by −0.4 Å³, has a moment of 4.02 μB, and has 11 Pt at 2.72 to 2.83 Å and 1 Ti at 2.93 Å.", "No site between the atoms was calculated. Each cell was relaxed again after the Mn had been pushed 0.3 Å off its place, so that no symmetry could hold it. That gained no more than 0.02 eV. A lower form may still have been missed. Zero-point motion and the entropy of vibrations are left out."]}, "run_times": {"this_property": ["Choice of a supercell: 3 s on 16 vCPUs (AMD EPYC).", "r²SCAN single point (9 atoms, 1,000 k-points): 62 s on 16 vCPUs (Intel Xeon).", "r²SCAN single point, 8 runs: from 43 s (9 atoms, 1,000 k-points) to 8.3 min (72 atoms, 5×5×5 k-mesh, spin-polarised) on 16 vCPUs (Intel Xeon), summing to 24 min.", "r²SCAN relaxation in a fixed cell, 12 runs (72 atoms, 16 k-points): from 25 s (4 steps) to 8.1 min (spin-polarised, 5 steps) on 16 vCPUs (Intel Xeon), summing to 32 min.", "Together these used 15 vCPU-hours.", "Its runs, timed or not, include those on the perfect crystal, but not any shared ones behind its elements' energies and its competing phases."]}}